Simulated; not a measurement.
{"material": "Gd on In₂AsP(001)", "family": "semiconductors under one contact", "design": {"semiconductor": "In2AsP", "face": "(001)", "contact": "Gd"}, "name": "Gd on In₂AsP(001)", "semiconductor": "In2AsP", "semiconductor_face": "(001)", "contact": "Gd", "contact_structure": "hcp", "contact_space_group": "P6_3/mmc", "spin": "none, so any magnetic order is left out", "terminating_element": null, "segregated_element": null, "method": "Periodic cells of alternating semiconductor and contact, each with two interfaces and its own orientation of the contact, which takes the strain. The learned potential PET-MAD chose each cell's endings and arrangement. Our DFT code then relaxed all but the semiconductor's middle in r²SCAN (PAW, 480 eV). A barrier joins r²SCAN's Fermi level to the bulk's HSE06 band edges through the electrostatic potential in that middle, with spin–orbit coupling in the valence edge. It and the interface energy are means of the cell's two interfaces. The interface energy is against the bulk semiconductor and the strained contact, whose strain energy is the learned potential's, at the chemical potentials given, which are in the middle of any range that is left free, and against the pure element for any added atoms. That with no reservoir has each cell at the potentials that favour it least, of those that the two crystals allow with the difference between the two mixed elements held as given. A relaxation has settled once its forces are under 0.12 eV/Å and the next step promises under 0.03 eV, or once they are under 0.35 eV/Å and two steps have gained under 0.03 eV.", "check_against_measurements": {"summary": "The calculated electron barriers were compared with 84 published values, for cleanly laid metals and a few silicides on 16 semiconductors, and their difference between two semiconductors under one contact was 0.42 eV off (root mean square), or 0.38 eV without two partly finished cases. Diamond, SiC, GaN and ZnO were then set aside, as their barriers had been 0.6 to 1.2 eV off in separate checks of changing the contact, and on the other eleven it was 0.30 eV off, against 0.58 eV for predicting none, with barriers that were 0.16 eV too low on average, and nearly 0.4 eV on ZnS, ZnTe and CdTe. The difference between two contacts on one III–V crystal was worse than predicting none, and so was that between two nitrides or other such compounds on Si or Ge. On Ge, counting a later comparison, six of the seven contacts that were calculated under 0.35 eV measure 0.49 to 0.60. The ordered alloys, InAs, GaSb, AlSb, AlP, BP, BAs, BeTe, CdSe, the polar faces of CdS, compound contacts on any of these but Si and Ge, hole barriers, interface energies and the effect of changing the face are unchecked.", "properties": {"electron barrier": {"bar": "missed, with an error in a change of 0.42 eV, against a bar of 0.40 and 1.50 for predicting no change, once two partly finished cases are counted", "least_change_taken_as_resolved": "0.45 eV"}}, "failed": {"a barrier's change between two contacts on one III–V crystal": "an error in a change of 0.22 eV, against a bar of 0.40 and 0.17 for predicting no change", "a barrier's change between two nitrides or other such compounds on Si or Ge": "an error in a change of 0.36 eV, against a bar of 0.40 and 0.26 for predicting no change"}}, "known_limit": "Where our DFT code holds a lanthanide's 4f shell in the core, it uses pslibrary's PAW files with an added f projector. That projector was set by agreement with VASP, so a repeat in VASP isn't wholly independent.", "notes": ["arsenic's chemical potential is against its layers as r²SCAN relaxed them, which lie much further apart than in grey arsenic", "the 4f electrons of Gd are held in the core, as for a trivalent atom", "every interface is clean and at 0 K; the search lets the outer 3 to 4 Å of each crystal mix, which for a reactive metal can take up most or all of the contact, as that may be only 11 Å thick", "the search is short and can miss the lowest arrangement, and the barriers have no image lowering or band bending", "the k-mesh is shifted to leave out the zone's centre, so states at a band's very edge aren't sampled; a negative barrier means that the Fermi level lies in the band, and its size is rough", "VASP supplied the band edges' small steps from the k-mesh to the true extrema, and the spin–orbit shift", "the learned potential was given Y in place of Gd", "the two mixed elements' chemical potentials differ as the energies of formation of InAs and InP do, or as nearly as the contact allows", "In₂AsP is an ordered crystal, which stands for the alloy with equal parts"], "caution": "Some of these results are doubtful; see the notes after them.", "electron_barrier_eV": -0.18, "hole_barrier_eV": 0.93, "hse06_band_gap_eV": 0.75, "interface_energy_J_per_m2": null, "interface_energy_with_no_reservoir_J_per_m2": null, "values_are": "means over the cells", "cells_without_a_result": 0, "barrier_standard_error_eV": 0.25, "barrier_standard_error_is": "from the difference between a cell's two interfaces", "chemical_potentials_against_the_elements_eV": {"In": -0.37, "As": -0.39, "P": -0.37, "Gd": 0.0}, "cells": [{"contact_face": "(0001)", "contact_strains_percent": [-1.8, -5.5], "area_angstrom2": 54.1, "formula": "As16Gd28In27P17", "electron_barrier_eV": -0.15, "hole_barrier_eV": 0.9, "interface_energy_J_per_m2": null, "rough_electron_barriers_at_the_semiconductors_upper_and_lower_faces_from_the_field_in_its_middle_eV": [0.27, -0.57], "k_mesh": [6, 4, 1], "largest_force_eV_per_angstrom": 0.091, "relaxation_settled": true, "thickest_mixed_layer_angstrom": 6.7, "contact_atoms": 28, "contact_atoms_over_3.6_angstrom_from_the_semiconductors": 5, "structure_from_the_learned_potential": {"lattice_angstrom": [[4.247, 4.248, 0.0], [-8.495, 4.248, 0.0], [3.032, -5.009, 45.154]], "species": ["P", "P", "P", "Gd", "Gd", "Gd", "Gd", "Gd", "Gd", "As", "In", "In", "P", "In", "Gd", "Gd", "As", "As", "As", "In", "In", "In", "P", "P", "P", "In", "In", "In", "As", "As", "As", "In", "In", "In", "P", "P", "P", "In", "In", "In", "As", "As", "As", "In", "In", "In", "P", "P", "P", "In", "In", "In", "As", "As", "As", "In", "In", "In", "P", "P", "In", "In", "In", "Gd", "P", "Gd", "P", "Gd", "Gd", "Gd", "As", "As", "As", "Gd", "Gd", "Gd", "Gd", "Gd", "Gd", "Gd", "Gd", "Gd", "Gd", "Gd", "Gd", "Gd", "Gd", "Gd"], "cartesian_positions_angstrom": [[-4.301, 6.499, -18.021], [-4.3, 2.44, -18.083], [-0.237, 2.083, -18.167], [-6.481, 4.378, -17.599], [-2.15, 4.413, -17.518], [1.864, 4.348, -17.56], [-0.282, 1.823, -15.297], [-4.221, 2.715, -15.182], [-4.349, 6.512, -15.168], [-6.53, 4.387, -14.811], [-1.729, 4.664, -14.279], [1.539, 4.043, -14.292], [-2.191, 2.198, -13.303], [-4.357, 5.391, -12.2], [-0.014, 2.124, -11.57], [0.001, 6.082, -11.501], [-6.43, 4.244, -10.748], [-2.11, 4.166, -10.659], [2.127, 4.252, -10.686], [-2.187, 6.364, -8.966], [-6.294, 6.343, -8.989], [-2.133, 2.042, -8.871], [-4.247, 2.124, -7.501], [-4.247, 6.372, -7.501], [0.0, 2.124, -7.501], [-4.247, 4.248, -6.048], [0.0, 0.0, -6.048], [0.0, 4.248, -6.048], [-6.371, 4.248, -4.501], [2.124, 4.248, -4.501], [-2.124, 4.248, -4.501], [-2.124, 6.372, -2.952], [-6.371, 6.372, -2.952], [-2.124, 2.124, -2.952], [-4.247, 2.124, -1.5], [-4.247, 6.372, -1.5], [0.0, 2.124, -1.5], [-4.247, 4.248, -0.047], [0.0, 0.0, -0.047], [0.0, 4.248, -0.047], [-6.371, 4.248, 1.5], [2.124, 4.248, 1.5], [-2.124, 4.248, 1.5], [-2.124, 6.372, 3.048], [-6.371, 6.372, 3.048], [-2.124, 2.124, 3.048], [-4.247, 2.124, 4.501], [-4.247, 6.372, 4.501], [0.0, 2.124, 4.501], [-4.247, 4.248, 5.954], [0.0, 0.0, 5.954], [0.0, 4.248, 5.954], [-6.371, 4.248, 7.501], [2.124, 4.248, 7.501], [-2.124, 4.248, 7.501], [-2.117, 6.41, 9.086], [-6.429, 6.356, 9.179], [-2.19, 2.085, 8.981], [-0.155, 1.644, 10.461], [0.036, 6.295, 10.537], [-4.198, 7.449, 10.68], [-0.79, 4.127, 11.611], [-3.521, 3.55, 12.554], [-1.03, 1.275, 13.16], [-3.415, 7.725, 13.176], [-5.676, 5.767, 13.295], [1.105, 3.577, 13.287], [-3.388, 3.474, 15.791], [-3.354, 7.689, 15.806], [0.831, 3.571, 15.888], [-5.488, 5.65, 16.248], [-1.19, 1.419, 16.266], [-1.374, 5.516, 16.548], [-3.543, 5.742, 18.751], [-1.128, 3.333, 18.77], [-6.96, 5.126, 18.827], [2.534, 4.155, 18.846], [-4.469, 2.372, 18.999], [-2.385, 1.813, 21.762], [0.918, 2.766, 21.754], [-5.035, 4.454, 21.764], [-1.668, 5.217, 21.762], [-4.112, 7.785, 21.745], [-1.179, 3.338, 24.769], [2.572, 4.127, 24.727], [-3.539, 5.812, 24.779], [-4.466, 2.321, 24.552], [-6.947, 5.163, 24.668]]}, "structure_relaxed_in_r2scan": {"lattice_angstrom": [[4.247, 4.248, 0.0], [-8.495, 4.248, 0.0], [2.95, -4.96, 45.242]], "species": ["P", "P", "P", "Gd", "Gd", "Gd", "Gd", "Gd", "Gd", "As", "In", "In", "P", "In", "Gd", "Gd", "As", "As", "As", "In", "In", "In", "P", "P", "P", "In", "In", "In", "As", "As", "As", "In", "In", "In", "P", "P", "P", "In", "In", "In", "As", "As", "As", "In", "In", "In", "P", "P", "P", "In", "In", "In", "As", "As", "As", "In", "In", "In", "P", "P", "In", "In", "In", "Gd", "P", "Gd", "P", "Gd", "Gd", "Gd", "As", "As", "As", "Gd", "Gd", "Gd", "Gd", "Gd", "Gd", "Gd", "Gd", "Gd", "Gd", "Gd", "Gd", "Gd", "Gd", "Gd"], "cartesian_positions_angstrom": [[-4.346, 6.515, -17.979], [-4.296, 2.431, -18.101], [-0.22, 2.098, -18.208], [-6.457, 4.428, -17.685], [-2.152, 4.403, -17.584], [1.882, 4.402, -17.61], [-0.249, 1.932, -15.34], [-4.237, 2.658, -15.222], [-4.357, 6.546, -15.107], [-6.518, 4.412, -14.893], [-1.788, 4.679, -14.212], [1.599, 4.074, -14.244], [-2.193, 2.213, -13.323], [-4.364, 5.366, -12.159], [-0.062, 2.015, -11.596], [0.012, 6.12, -11.48], [-6.438, 4.213, -10.696], [-2.109, 4.157, -10.637], [2.106, 4.238, -10.652], [-2.186, 6.338, -8.966], [-6.304, 6.328, -8.99], [-2.127, 2.04, -8.866], [-4.247, 2.124, -7.501], [-4.247, 6.372, -7.501], [0.0, 2.124, -7.501], [-4.247, 4.248, -6.048], [0.0, 0.0, -6.048], [0.0, 4.248, -6.048], [-6.371, 4.248, -4.501], [2.124, 4.248, -4.501], [-2.124, 4.248, -4.501], [-2.124, 6.372, -2.952], [-6.371, 6.372, -2.952], [-2.124, 2.124, -2.952], [-4.247, 2.124, -1.5], [-4.247, 6.372, -1.5], [0.0, 2.124, -1.5], [-4.247, 4.248, -0.047], [0.0, 0.0, -0.047], [0.0, 4.248, -0.047], [-6.371, 4.248, 1.5], [2.124, 4.248, 1.5], [-2.124, 4.248, 1.5], [-2.124, 6.372, 3.048], [-6.371, 6.372, 3.048], [-2.124, 2.124, 3.048], [-4.247, 2.124, 4.501], [-4.247, 6.372, 4.501], [0.0, 2.124, 4.501], [-4.247, 4.248, 5.954], [0.0, 0.0, 5.954], [0.0, 4.248, 5.954], [-6.371, 4.248, 7.501], [2.124, 4.248, 7.501], [-2.124, 4.248, 7.501], [-2.124, 6.41, 9.117], [-6.472, 6.363, 9.168], [-2.189, 2.084, 8.996], [-0.149, 1.616, 10.458], [0.045, 6.353, 10.562], [-4.24, 7.438, 10.656], [-0.768, 4.164, 11.609], [-3.456, 3.499, 12.627], [-1.104, 1.277, 13.144], [-3.459, 7.718, 13.151], [-5.724, 5.706, 13.129], [1.09, 3.55, 13.281], [-3.406, 3.461, 15.764], [-3.352, 7.681, 15.786], [0.818, 3.59, 15.886], [-5.51, 5.645, 16.169], [-1.19, 1.407, 16.256], [-1.385, 5.519, 16.536], [-3.542, 5.736, 18.771], [-1.116, 3.328, 18.81], [-6.954, 5.111, 18.832], [2.515, 4.15, 18.877], [-4.475, 2.369, 19.031], [-2.398, 1.79, 21.792], [0.918, 2.788, 21.788], [-5.041, 4.465, 21.768], [-1.71, 5.174, 21.794], [-4.067, 7.795, 21.752], [-1.184, 3.331, 24.813], [2.55, 4.142, 24.735], [-3.557, 5.83, 24.794], [-4.423, 2.301, 24.57], [-6.909, 5.098, 24.654]]}}, {"contact_face": "(10-10)", "contact_strains_percent": [3.5, 0.4], "area_angstrom2": 108.3, "formula": "As33Gd46In54P31", "electron_barrier_eV": -0.2, "hole_barrier_eV": 0.95, "interface_energy_J_per_m2": null, "rough_electron_barriers_at_the_semiconductors_upper_and_lower_faces_from_the_field_in_its_middle_eV": [-0.49, 0.09], "k_mesh": [4, 2, 1], "largest_force_eV_per_angstrom": 0.087, "relaxation_settled": true, "thickest_mixed_layer_angstrom": 9.2, "contact_atoms": 46, "contact_atoms_over_3.6_angstrom_from_the_semiconductors": 0, "structure_from_the_learned_potential": {"lattice_angstrom": [[4.247, 8.496, 0.0], [-8.495, 8.496, 0.0], [-1.797, -1.761, 41.377]], "species": ["P", "Gd", "Gd", "P", "P", "As", "Gd", "Gd", "P", "P", "Gd", "Gd", "Gd", "Gd", "In", "In", "In", "P", "P", "In", "Gd", "In", "In", "Gd", "Gd", "Gd", "Gd", "As", "As", "As", "As", "As", "As", "In", "In", "In", "In", "In", "In", "P", "P", "P", "P", "P", "P", "In", "In", "In", "In", "In", "In", "As", "As", "As", "As", "As", "As", "In", "In", "In", "In", "In", "In", "P", "P", "P", "P", "P", "P", "In", "In", "In", "In", "In", "In", "As", "As", "As", "As", "As", "As", "In", "In", "In", "In", "In", "In", "P", "P", "P", "P", "P", "P", "In", "In", "In", "In", "In", "In", "As", "As", "As", "As", "As", "As", "In", "In", "In", "In", "In", "In", "P", "P", "P", "P", "P", "P", "Gd", "Gd", "In", "Gd", "In", "In", "Gd", "In", "In", "As", "As", "Gd", "In", "Gd", "Gd", "Gd", "Gd", "Gd", "Gd", "As", "As", "As", "As", "As", "Gd", "Gd", "Gd", "Gd", "Gd", "Gd", "Gd", "As", "Gd", "Gd", "Gd", "Gd", "Gd", "Gd", "Gd", "Gd", "Gd", "Gd", "Gd", "Gd", "Gd", "Gd", "Gd"], "cartesian_positions_angstrom": [[-6.483, 10.007, -20.101], [-3.978, 14.705, -18.248], [-4.881, 8.223, -18.331], [0.259, 11.142, -17.75], [1.801, 5.46, -18.509], [-2.84, 8.712, -16.575], [-1.8, 3.459, -16.3], [-3.538, 15.78, -15.185], [-3.644, 12.862, -16.112], [0.322, 7.245, -15.215], [-0.713, 9.962, -15.292], [2.053, 4.982, -15.566], [-4.905, 9.643, -14.872], [-2.39, 6.842, -14.292], [0.69, 2.125, -14.397], [2.176, 9.536, -14.174], [0.412, 12.518, -13.951], [-5.298, 6.671, -14.11], [3.482, 6.018, -13.244], [-1.001, 4.144, -12.828], [-2.713, 12.841, -13.324], [-2.876, 9.718, -12.414], [-5.632, 11.802, -12.495], [-4.088, 16.84, -11.965], [0.975, 6.89, -12.442], [-0.06, 10.709, -11.33], [-4.389, 6.209, -11.411], [-1.728, 7.431, -11.461], [-2.416, 4.068, -10.479], [2.059, 8.596, -10.465], [-2.15, 12.865, -10.552], [-5.932, 8.543, -10.555], [1.405, 4.264, -10.536], [-2.259, 10.532, -9.116], [-2.187, 14.957, -8.906], [-6.361, 10.657, -8.996], [2.136, 6.324, -8.987], [2.137, 10.611, -8.786], [-2.048, 6.236, -8.943], [0.0, 10.62, -7.501], [-4.247, 6.372, -7.501], [-4.247, 10.62, -7.501], [-4.247, 14.868, -7.501], [0.0, 2.124, -7.501], [0.0, 6.372, -7.501], [0.0, 12.744, -6.048], [-4.247, 8.496, -6.048], [-4.247, 12.744, -6.048], [0.0, 0.0, -6.048], [0.0, 4.248, -6.048], [0.0, 8.496, -6.048], [-2.124, 12.744, -4.501], [-6.371, 8.496, -4.501], [-6.371, 12.744, -4.501], [2.124, 8.496, -4.501], [-2.124, 4.248, -4.501], [-2.124, 8.496, -4.501], [-2.124, 10.62, -2.952], [-2.124, 14.868, -2.952], [-6.371, 10.62, -2.952], [2.124, 6.372, -2.952], [2.124, 10.62, -2.952], [-2.124, 6.372, -2.952], [0.0, 10.62, -1.5], [-4.247, 6.372, -1.5], [-4.247, 10.62, -1.5], [-4.247, 14.868, -1.5], [0.0, 2.124, -1.5], [0.0, 6.372, -1.5], [0.0, 12.744, -0.047], [-4.247, 8.496, -0.047], [-4.247, 12.744, -0.047], [0.0, 0.0, -0.047], [0.0, 4.248, -0.047], [0.0, 8.496, -0.047], [-2.124, 12.744, 1.5], [-6.371, 8.496, 1.5], [-6.371, 12.744, 1.5], [2.124, 8.496, 1.5], [-2.124, 4.248, 1.5], [-2.124, 8.496, 1.5], [-2.124, 10.62, 3.048], [-2.124, 14.868, 3.048], [-6.371, 10.62, 3.048], [2.124, 6.372, 3.048], [2.124, 10.62, 3.048], [-2.124, 6.372, 3.048], [0.0, 10.62, 4.501], [-4.247, 6.372, 4.501], [-4.247, 10.62, 4.501], [-4.247, 14.868, 4.501], [0.0, 2.124, 4.501], [0.0, 6.372, 4.501], [0.0, 12.744, 5.954], [-4.247, 8.496, 5.954], [-4.247, 12.744, 5.954], [0.0, 0.0, 5.954], [0.0, 4.248, 5.954], [0.0, 8.496, 5.954], [-2.124, 12.744, 7.501], [-6.371, 8.496, 7.501], [-6.371, 12.744, 7.501], [2.124, 8.496, 7.501], [-2.124, 4.248, 7.501], [-2.124, 8.496, 7.501], [-2.166, 10.672, 9.118], [-2.197, 14.843, 9.122], [-6.397, 10.542, 8.978], [2.185, 6.385, 9.02], [2.14, 10.59, 8.985], [-2.137, 6.419, 8.99], [-4.279, 6.182, 10.602], [-0.015, 2.392, 10.488], [0.106, 6.1, 10.575], [-4.326, 15.33, 10.609], [-4.351, 10.934, 10.536], [0.086, 10.658, 10.687], [-1.997, 4.361, 11.363], [2.019, 3.992, 11.505], [0.588, 8.262, 11.788], [3.787, 9.149, 12.538], [-0.999, 12.678, 12.232], [-3.35, 10.586, 12.904], [-5.136, 7.278, 12.994], [-4.133, 14.453, 13.01], [-1.995, 7.693, 13.335], [-1.369, 3.27, 13.752], [-6.47, 9.618, 13.926], [0.399, 10.3, 13.975], [-5.456, 12.384, 14.604], [1.115, 6.693, 14.491], [-2.894, 5.162, 15.224], [-2.303, 12.855, 14.945], [0.379, 2.572, 15.793], [-3.848, 9.437, 15.832], [-3.481, 16.061, 15.654], [-1.296, 7.346, 16.022], [2.47, 8.88, 15.849], [-5.04, 6.771, 16.199], [-3.681, 14.869, 18.189], [-0.491, 11.344, 16.387], [-0.069, 5.43, 17.852], [1.859, 11.704, 18.283], [-5.233, 12.674, 17.644], [0.136, 8.947, 17.707], [-1.351, 13.17, 18.267], [-0.763, 0.336, 18.555], [-2.944, 7.093, 18.456], [-4.731, 5.893, 20.723], [1.999, 6.576, 20.567], [-0.844, 11.642, 21.783], [-1.764, 16.672, 19.411], [-1.561, 5.228, 20.957], [-3.382, 10.354, 19.604], [-3.58, 13.533, 20.636], [2.462, 10.31, 21.691], [-3.538, 8.036, 22.349], [-7.302, 11.51, 20.16], [-0.525, 8.508, 21.034], [-5.3, 16.443, 23.874], [1.378, 13.338, 23.885], [-6.696, 9.772, 23.099], [0.013, 6.695, 23.913], [-2.754, 11.756, 24.773]]}, "structure_relaxed_in_r2scan": {"lattice_angstrom": [[4.247, 8.496, 0.0], [-8.495, 8.496, 0.0], [-2.109, -1.419, 41.386]], "species": ["P", "Gd", "Gd", "P", "P", "As", "Gd", "Gd", "P", "P", "Gd", "Gd", "Gd", "Gd", "In", "In", "In", "P", "P", "In", "Gd", "In", "In", "Gd", "Gd", "Gd", "Gd", "As", "As", "As", "As", "As", "As", "In", "In", "In", "In", "In", "In", "P", "P", "P", "P", "P", "P", "In", "In", "In", "In", "In", "In", "As", "As", "As", "As", "As", "As", "In", "In", "In", "In", "In", "In", "P", "P", "P", "P", "P", "P", "In", "In", "In", "In", "In", "In", "As", "As", "As", "As", "As", "As", "In", "In", "In", "In", "In", "In", "P", "P", "P", "P", "P", "P", "In", "In", "In", "In", "In", "In", "As", "As", "As", "As", "As", "As", "In", "In", "In", "In", "In", "In", "P", "P", "P", "P", "P", "P", "Gd", "Gd", "In", "Gd", "In", "In", "Gd", "In", "In", "As", "As", "Gd", "In", "Gd", "Gd", "Gd", "Gd", "Gd", "Gd", "As", "As", "As", "As", "As", "Gd", "Gd", "Gd", "Gd", "Gd", "Gd", "Gd", "As", "Gd", "Gd", "Gd", "Gd", "Gd", "Gd", "Gd", "Gd", "Gd", "Gd", "Gd", "Gd", "Gd", "Gd", "Gd"], "cartesian_positions_angstrom": [[-6.03, 10.402, -20.036], [-4.068, 14.794, -18.241], [-4.715, 7.934, -19.458], [0.353, 11.106, -17.739], [1.706, 5.681, -18.268], [-3.088, 8.788, -17.108], [-1.731, 3.498, -16.275], [-3.75, 15.846, -15.086], [-3.59, 13.082, -16.072], [0.132, 7.175, -15.38], [-0.897, 9.91, -15.504], [2.009, 4.904, -15.562], [-4.972, 9.371, -14.922], [-2.434, 6.788, -14.341], [0.696, 2.08, -14.419], [2.142, 9.621, -14.122], [0.4, 12.411, -14.004], [-5.376, 6.711, -14.156], [3.392, 5.89, -13.171], [-0.967, 4.174, -12.882], [-2.711, 12.828, -13.379], [-2.807, 9.758, -12.741], [-5.602, 11.686, -12.478], [-4.144, 16.735, -11.89], [0.916, 6.973, -12.565], [-0.132, 10.671, -11.302], [-4.423, 6.243, -11.442], [-1.771, 7.593, -11.506], [-2.387, 4.122, -10.55], [1.996, 8.564, -10.422], [-2.168, 12.842, -10.575], [-5.931, 8.549, -10.534], [1.406, 4.184, -10.53], [-2.265, 10.446, -9.116], [-2.169, 14.936, -8.911], [-6.374, 10.647, -8.966], [2.121, 6.271, -9.016], [2.154, 10.664, -8.812], [-2.052, 6.279, -9.004], [0.0, 10.62, -7.501], [-4.247, 6.372, -7.501], [-4.247, 10.62, -7.501], [-4.247, 14.868, -7.501], [0.0, 2.124, -7.501], [0.0, 6.372, -7.501], [0.0, 12.744, -6.048], [-4.247, 8.496, -6.048], [-4.247, 12.744, -6.048], [0.0, 0.0, -6.048], [0.0, 4.248, -6.048], [0.0, 8.496, -6.048], [-2.124, 12.744, -4.501], [-6.371, 8.496, -4.501], [-6.371, 12.744, -4.501], [2.124, 8.496, -4.501], [-2.124, 4.248, -4.501], [-2.124, 8.496, -4.501], [-2.124, 10.62, -2.952], [-2.124, 14.868, -2.952], [-6.371, 10.62, -2.952], [2.124, 6.372, -2.952], [2.124, 10.62, -2.952], [-2.124, 6.372, -2.952], [0.0, 10.62, -1.5], [-4.247, 6.372, -1.5], [-4.247, 10.62, -1.5], [-4.247, 14.868, -1.5], [0.0, 2.124, -1.5], [0.0, 6.372, -1.5], [0.0, 12.744, -0.047], [-4.247, 8.496, -0.047], [-4.247, 12.744, -0.047], [0.0, 0.0, -0.047], [0.0, 4.248, -0.047], [0.0, 8.496, -0.047], [-2.124, 12.744, 1.5], [-6.371, 8.496, 1.5], [-6.371, 12.744, 1.5], [2.124, 8.496, 1.5], [-2.124, 4.248, 1.5], [-2.124, 8.496, 1.5], [-2.124, 10.62, 3.048], [-2.124, 14.868, 3.048], [-6.371, 10.62, 3.048], [2.124, 6.372, 3.048], [2.124, 10.62, 3.048], [-2.124, 6.372, 3.048], [0.0, 10.62, 4.501], [-4.247, 6.372, 4.501], [-4.247, 10.62, 4.501], [-4.247, 14.868, 4.501], [0.0, 2.124, 4.501], [0.0, 6.372, 4.501], [0.0, 12.744, 5.954], [-4.247, 8.496, 5.954], [-4.247, 12.744, 5.954], [0.0, 0.0, 5.954], [0.0, 4.248, 5.954], [0.0, 8.496, 5.954], [-2.124, 12.744, 7.501], [-6.371, 8.496, 7.501], [-6.371, 12.744, 7.501], [2.124, 8.496, 7.501], [-2.124, 4.248, 7.501], [-2.124, 8.496, 7.501], [-2.11, 10.661, 9.123], [-2.211, 14.838, 9.147], [-6.394, 10.529, 9.019], [2.172, 6.399, 9.0], [2.186, 10.594, 9.033], [-2.159, 6.411, 8.998], [-4.264, 6.123, 10.588], [0.016, 2.397, 10.543], [0.071, 6.11, 10.517], [-4.347, 15.182, 10.652], [-4.27, 10.972, 10.5], [0.084, 10.605, 10.684], [-2.018, 4.36, 11.476], [2.166, 4.137, 11.418], [0.443, 8.22, 11.843], [3.702, 9.042, 12.577], [-1.014, 12.506, 12.272], [-3.318, 10.413, 12.837], [-5.246, 7.083, 12.99], [-4.122, 14.433, 13.122], [-2.1, 7.485, 13.272], [-1.461, 3.1, 13.835], [-6.583, 9.4, 13.915], [0.304, 10.147, 14.169], [-5.48, 12.324, 14.572], [1.208, 6.523, 14.474], [-2.91, 5.006, 15.328], [-2.36, 12.616, 15.0], [0.436, 2.425, 15.797], [-4.199, 9.295, 15.606], [-3.593, 15.818, 15.914], [-1.219, 7.306, 15.929], [2.499, 8.755, 15.744], [-5.117, 6.627, 16.162], [-3.791, 15.017, 18.885], [-0.448, 11.34, 16.681], [-0.142, 5.174, 17.805], [1.374, 12.015, 18.985], [-5.181, 12.692, 17.656], [0.38, 8.798, 17.673], [-1.596, 13.427, 18.366], [-0.638, 0.845, 18.664], [-2.907, 7.122, 18.34], [-4.211, 5.83, 20.63], [2.331, 6.917, 20.458], [-1.145, 11.784, 21.749], [-1.676, 17.256, 19.033], [-1.153, 5.786, 20.915], [-2.672, 10.3, 18.703], [-4.209, 12.316, 20.775], [2.475, 10.67, 21.987], [-3.551, 8.485, 21.918], [-7.43, 11.677, 20.345], [-0.305, 8.948, 21.094], [-5.297, 16.63, 23.815], [0.986, 13.725, 23.566], [-6.438, 9.877, 23.377], [-0.284, 7.067, 24.022], [-2.991, 12.337, 24.72]]}}], "notes_on_the_results": {"why_null": "Values of interface_energy_J_per_m2 and interface_energy_with_no_reservoir_J_per_m2 that aren't known to be sound are left out.", "notes": ["in cells 1 and 2 the two interfaces together are rich in the semiconductor's anions, as the search could choose among a face's endings and add atoms; a real contact with fewer to draw on could have another barrier", "in cell 2 none of the contact's atoms is clear of the semiconductor's, so the Fermi level is the reacted layer's, which needn't be a metal", "at electron barriers under 0.10 eV the Fermi level is inside r²SCAN's own conduction band, whose electrons may hold the barrier up", "in all of its cells the two crystals have mixed, so the interface isn't abrupt: the barrier there is that of the mixed layer found, and not of the contact's own crystal and face, and the interface energy includes the heat of that reaction, as far as this thin cell and short search let it go", "the search could add or remove atoms at the chemical potentials given, as if from a reservoir", "in cell 2 the thin contact has sheared, changed its structure or lost its order, as most atoms in its middle have left its crystal's sites, and the interface energy includes what that gained", "along (001) this ordered alloy is a stack of pure planes, and the search tried only three of each face's four endings, so which parent compound's layer meets the contact, and a surplus of up to a plane, may come from that limit or from only a slight preference"]}, "run_times": ["structure search with the learned potential PET-MAD, 2 runs (88 to 164 atoms): 441 to 647 s each on 16 vCPUs (AMD EPYC, Intel Xeon).", "r²SCAN relaxation in our DFT code, 2 runs (88 to 164 atoms): 279 to 4,827 s each on 16 vCPUs (Intel Xeon).", "r²SCAN single point in our DFT code (88 atoms): 857 s on 16 vCPUs (Intel Xeon).", "r²SCAN single point in our DFT code (164 atoms): 379 s on 60 vCPUs (AMD EPYC)."]}